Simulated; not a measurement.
{"formula": "Y2Co3Ga", "space_group": "P6_3/mmc", "property": "orbital make-up of the electronic states", "method": {"name": "r²SCAN, with Löwdin's projections of the states", "program": "our DFT code", "known_error": "In our tests on 61 crystals, our DFT code and VASP agreed within 0.05 eV on a centre and 1 point on a share nine times in ten, but another choice of orbitals often changes a share by 10 to 60% of itself, and typically moves a centre by 0.1 eV, or by 0.3 for an early metal's d and 0.7 for a metal's p."}, "notes": ["Our DFT code projects the states on free atoms' orbitals, made orthogonal by Löwdin's method, and our own script averages over energy, so counts and shares are approximate.", "A shell's centre is the mean energy of the middle 80% of its filled states, over all its element's atoms, and its marks are the means around their 10% and 90% points. Its count includes its share of the bonds, so a formally empty shell has one too.", "Energies are from the Fermi level, and states are counted down to −12 eV, or −17 for Y 4d, Ga 4s and Ga 4p. A shell may have gaps between its marks, so its centre is a mean and needn't be a level. Weight in a distant band can pull a mark far out, and the centre too.", "Densities of states are of both spins, and are converged to about 5%, except beside narrow peaks and in dips. Those at the Fermi level are averaged over about 0.1 eV, so beside a steep edge they take in its tail.", "The rest of the states lies in shells that aren't named, such as most elements' outer s, or in no orbital, as between the atoms. Most metals' empty p shells aren't projected on, so their neighbours' counts and shares take in part of that weight.", "The d shell of Y is wide enough to take in part of the neighbours' states, so its weight in the filled states and at the Fermi level can be too high.", "The remaining notes are on the crystal's structure and ground state.", "r²SCAN puts the magnetic metals Cr, Fe and Co too low in energy beside many of their compounds, so one that has been made can seem unstable, most of all where that element is among its competing phases.", "r²SCAN can give a metal moments that are too large, or that the real one lacks, and can choose the wrong order."], "values": {"filled_shells": {"Y 4d": {"electrons_per_atom": 2.3, "centre_eV": -2.31, "lower_mark_eV": -5.3, "upper_mark_eV": -0.5}, "Co 3d": {"electrons_per_atom": 7.7, "centre_eV": -2.47, "lower_mark_eV": -3.9, "upper_mark_eV": -1.0}, "Ga 4s": {"electrons_per_atom": 1.2, "centre_eV": -6.96, "lower_mark_eV": -8.2, "upper_mark_eV": -3.1}, "Ga 4p": {"electrons_per_atom": 2.7, "centre_eV": -2.59, "lower_mark_eV": -5.1, "upper_mark_eV": -0.5}}, "states_at_the_fermi_level_per_eV_per_atom": 0.47, "mean_states_per_eV_per_atom_in_ranges_from_the_fermi_level": {"−1.5 to 0 eV": 0.86, "−0.3 to 0 eV": 0.51, "0 to 0.3 eV": 0.62, "0 to 1.5 eV": 0.93}, "shares_at_the_fermi_level_percent": {"Co 3d": 55, "Y 4d": 23, "Ga 4p": 15, "the rest": 6}, "states_at_the_fermi_level_per_eV_per_atom_of_its_element": {"Y 4d": 0.33, "Co 3d": 0.52, "Ga 4s": 0.01, "Ga 4p": 0.41}}, "structure": {"cell": {"a": 5.137, "c": 8.709}, "sites": [["Y", "4f", "1/3", "2/3", 0.0702], ["Co", "6h", 0.8275, 0.655, 0.25], ["Ga", "2a", 0, 0, 0]], "relaxed_in": "r²SCAN", "starting_structure": "a calculated one from the Alexandria database"}, "ground_state": {"method": "r²SCAN", "program": "our DFT code", "energy_above_hull_meV_per_atom": 70, "magnetic_order": "ferromagnetic"}, "notes_on_the_results": {"notes": ["Within 1.5 eV of the Fermi level the density of states, per eV and atom and averaged over about 0.1 eV, is highest (1.71) at the lower end of that range. Within 1.5 eV of the Fermi level it is lowest (0.43) at −0.05 eV."]}, "run_times": {"this_property": ["Our DFT code, r²SCAN single point with density of states (12 atoms, 256 k-points, 1,800-point k-mesh for the density of states, spin-polarised): 42 s on 16 vCPUs (AMD EPYC)."]}}